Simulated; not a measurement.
{"formula": "Ba2TeSe5", "space_group": "Cm", "property": "large polarons", "method": {"name": "r²SCAN+rVV10, by Fröhlich's model and Feynman's solution of it, from the band masses, the Born charges and the vibrations at Γ, with the response to a field in r²SCAN", "program": "dft", "known_error": "In our tests on six simple semiconductors and halides, the electrons' coupling lay within 20% of the value that follows from measurements in five (listed by Devreese, arXiv:cond-mat/0004497) and was half of it in CuCl (whose measured phonon we took from memory), and holes, edges of d or f bands and compounds of Pb, Bi or Po weren't tested."}, "notes": ["Spin–orbit coupling is left out. Where an edge is made of the levels of Te or Se, other than s levels, it can change that carrier's mass severalfold, and the other values change with the mass.", "Masses are in electron masses, at the polar phonons' energy from each band edge, and α is the Fröhlich coupling. The model leaves out short-range forces, which can trap a carrier whatever its α.", "Here k is in the reciprocal vectors of the cell that is given.", "The remaining notes are on the crystal's structure and ground state.", "Without spin–orbit coupling, a narrow gap in r²SCAN+rVV10 of a compound of Sb, Te, Hg or Tl can be too wide as well as too narrow."], "caution": "Some of these results are doubtful; see the notes after them.", "structure": {"cell": {"a": 11.495, "b": 7.514, "c": 7.654, "beta": 131.79}, "sites": [["Ba", "2a", 0, 0, 0], ["Ba", "2a", 0.5001, 0, 0.4848], ["Te", "2a", 0.1786, 0, 0.7179], ["Se", "2a", 0.6748, 0, 0.2388], ["Se", "4b", 0.2477, 0.257, 0.9993], ["Se", "4b", 0.2557, 0.2514, 0.5007]], "relaxed_in": "r²SCAN+rVV10", "starting_structure": "a calculated one from the Alexandria database"}, "values": {"electron_frohlich_coupling": 0.747, "electron_polaron_binding_meV": 11, "electron_polaron_mass_m_e": 0.34, "hole_frohlich_coupling": null, "hole_polaron_binding_meV": null, "hole_polaron_mass_m_e": null, "mean_longitudinal_polar_phonon_meV": 14}, "ground_state": {"method": "r²SCAN+rVV10", "program": "dft", "energy_above_hull_meV_per_atom": 30, "magnetic_order": "none"}, "notes_on_the_results": {"notes": ["ε∞ is 12.96 and ε₀ is 19.1, and 1/ε∞ − 1/ε₀, as a mean over directions, is 0.0311. The longitudinal polar modes that screen most lie between 8 and 18 meV.", "Electrons, at the zone-boundary point k = (1, 0, 0): the conductivity mass is 0.28, and α uses ⟨√m⟩² = 0.43. Summed over the polar modes, α is 0.75, and with a mean phonon of 14 meV the length √(ħ/2mω) is 25.2 Å. The polaron is bound by 10.6 meV, and its mass is 0.34. With the band's anisotropy, the coupling is taken to add to the polaron's mass as α = 1.05 would in a round band. By direction and band, the masses run from about 0.096 to 1.8 or more, so one mass stands for them only roughly.", "Holes, at Γ: the conductivity mass is 0.20, and α uses ⟨√m⟩² = 0.26. Summed over the polar modes, α is 0.65, and with a mean phonon of 14 meV the length √(ħ/2mω) is 31.8 Å. The polaron is bound by 9.4 meV, and its mass is 0.23. With the band's anisotropy, the coupling is taken to add to the polaron's mass as α = 0.82 would in a round band. By direction and band, the masses run from about 0.10 to 3.2 or more, so one mass stands for them only roughly. None of these numbers for the holes counts as a value, since in r²SCAN+rVV10 another valley at the zone-boundary point k = (0.5, 0.5, −0.5), or a flat stretch of the band, lies within 0.05 eV of their edge, and the model leaves that out.", "With so narrow a calculated gap, ε∞ and a light band's mass can be far off, and the polarons' values with them."]}, "run_times": {"this_property": ["r²SCAN+rVV10 finite-difference Γ-point phonons with their ground state (8 atoms, 180 k-points): 3.5 min on 16 vCPUs (AMD EPYC).", "r²SCAN DFPT permittivity and Born charges with their ground state (8 atoms, 180 k-points, 441-point k-mesh for the density and further k-points of its own for the field's response): 3.3 min on 16 vCPUs (AMD EPYC).", "r²SCAN+rVV10 single point with band energies, 2 runs (8 atoms, 100 k-points, bands at 105 k-points): 17 to 21 s each on 16 vCPUs (Intel Xeon).", "r²SCAN+rVV10 single point with band energies, 4 runs (8 atoms, 100 k-points): from 20 s (bands at 1 k-point) to 37 s (bands at 27 k-points) on 4 vCPUs (Intel Xeon), summing to 1.9 min.", "Together these used 2.1 vCPU-hours."]}}